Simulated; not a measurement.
{"formula": "PdRhF6", "space_group": "P2_1/c", "property": "band gap and magnetic moments under pressure", "method": {"name": "r²SCAN, from cells of slightly less and more volume with the shape and atoms relaxed, at 0 K", "program": "dft", "known_error": "In our tests of r²SCAN on nine mostly stiff crystals without moments, the gap's dE/d ln V was on average 1.0 eV from the measured one and its dE/dP 7 meV per GPa, though a soft crystal's error per GPa can be many times that, and those tests say nothing of a magnet's slopes."}, "notes": ["The remaining notes are on the crystal's structure and ground state.", "r²SCAN can choose the wrong magnetic order, or give one to a crystal that really has none."], "caution": "Some of these results are doubtful; see the notes after them.", "structure": {"cell": {"a": 4.931, "b": 5.336, "c": 9.026, "beta": 122.28}, "sites": [["Pd", "2a", 0, 0, 0], ["Rh", "2d", 0.5, 0, 0.5], ["F", "4e", 0.0988, 0.1765, 0.4271], ["F", "4e", 0.2634, 0.6838, 0.4243], ["F", "4e", 0.4136, 0.0509, 0.2642]], "relaxed_in": "r²SCAN", "starting_structure": "a calculated one from the Alexandria database"}, "values": {"gap_slope_with_pressure_meV_per_GPa": 35.2, "gap_slope_with_log_volume_eV": -1.77, "least_direct_gap_slope_with_log_volume_eV": -0.67, "log_moment_slope_with_log_volume": 1.6, "hydrostatic_bulk_modulus_GPa": 50.2}, "ground_state": {"method": "r²SCAN", "program": "dft", "energy_above_hull_meV_per_atom": 25, "band_gap_eV": 0.33, "magnetic_order": "antiferromagnetic"}, "notes_on_the_results": {"notes": ["With 1% less and more volume (steps of 0.01 in ln V), and the shape and atoms relaxed, in the same magnetic order, the pressure changes by +0.52 and −0.49 GPa, which is a bulk modulus of 50.2 GPa. Each 1% of volume changes a by 0.47%, b by 0.24% and c by 0.38%, and the angles too.", "The r²SCAN gap changes by +17 meV when squeezed and by −18 meV when stretched, so dE/d ln V is −1.77 eV and dE/dP is 35.2 meV per GPa.", "The least direct gap changes by +6 meV when squeezed and by −7 meV when stretched, so its dE/d ln V is −0.67 eV and its dE/dP is 13.4 meV per GPa.", "The integral of the spin density's size, which is 0.17 μB per atom, changes by −1.52% when squeezed and by +1.67% when stretched, so d ln m/d ln V is 1.60.", "A slope of under 1 eV in the volume is within the method's error, so even its sign is unsure.", "The remaining notes are on the crystal's structure and ground state.", "Another structure of this formula, one built by analogy with a form of NiRhF₆, in space group R-3, lies 10 meV per atom below the crystal.", "Without a U, the gap in r²SCAN of a compound with moments on an open d shell can be several times too narrow."]}, "run_times": {"this_property": ["r²SCAN relaxation in a fixed cell, 7 runs (16 atoms, 200 k-points, spin-polarised): from 23 s (1 step) to 67 s (5 steps) on 16 vCPUs (AMD EPYC), summing to 5.6 min.", "r²SCAN single point with band energies, 3 runs (16 atoms, 200 k-points, spin-polarised): from 26 s (bands at 80 k-points) to 30 s (bands at 79 k-points) on 16 vCPUs (AMD EPYC), summing to 84 s.", "Together these used 1.9 vCPU-hours."]}}